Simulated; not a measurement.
{"formula": "NH4ScAs2O7", "space_group": "P2_1/c", "property": "point defect", "of": {"defect": "C on N's site"}, "method": {"name": "r²SCAN supercell at one k-point, searched from several starting structures in PBEsol, corrected for its size, and set against HSE06's band edges", "program": "VASP 6.6.1, with our DFT code for the band edges and the permittivity, and pydefect 0.10.1 for the correction", "known_error": "Twenty-four acceptors' levels were 0.26 eV from measured ones on average, and mostly too deep; formation energies were 0.5 eV off for Schottky and Frenkel pairs, nearly all in halides, and a like calculation of neutral oxygen vacancies was 0.8 eV off."}, "notes": ["Charges from +3 to −1 were calculated, in a supercell of 120 atoms whose images lie 9.9 Å apart. There, at one mean-value k-point, away from Γ, VASP relaxed 17 defect structures with PBEsol, and then, with r²SCAN, the best at each charge that the defect held. A relaxation stops, often at its first step in the second functional, once it is predicted to gain under 4 meV more in the first or 8 meV in the second, and that gain is counted. One that runs out of steps may have up to 50 meV left. The size correction (after Kumagai and Oba) uses a static permittivity of 7.8 to 8.7 by axis.", "Only the nearest neighbours are listed, so longer bonds may be left out.", "The remaining notes are on the crystal's structure and ground state.", "The gap in r²SCAN is typically 20 to 30% too narrow, by our tests."], "caution": "Some of these results are doubtful; see the notes after them.", "structure": {"cell": {"a": 7.826, "b": 10.795, "c": 8.851, "beta": 107.8}, "sites": [["N", "4e", 0.1793, 0.1552, 0.0542], ["H", "4e", 0.1075, 0.1221, 0.1264], ["H", "4e", 0.0989, 0.2122, -0.0314], ["H", "4e", 0.2113, 0.08, -0.0023], ["H", "4e", 0.2967, 0.1964, 0.1214], ["Sc", "4e", 0.238, 0.6055, 0.2591], ["As", "4e", 0.1321, 0.5937, 0.8298], ["As", "4e", 0.4411, 0.6332, 0.6915], ["O", "4e", 0.0054, 0.5153, 0.2749], ["O", "4e", 0.0822, 0.7315, 0.741], ["O", "4e", 0.1467, 0.5964, 0.019], ["O", "4e", 0.306, 0.6121, 0.5075], ["O", "4e", 0.3435, 0.5493, 0.8156], ["O", "4e", 0.3582, 0.0691, 0.776], ["O", "4e", 0.4591, 0.7199, 0.2565]], "relaxed_in": "r²SCAN", "starting_structure": "a measured one from the Crystallography Open Database"}, "values": {"stable_charges": null, "transition_levels": null, "formation_energy_with_fermi_level_at_valence_band_top_eV": null, "formation_energy_with_fermi_level_in_mid_gap_eV": null}, "ground_state": {"method": "r²SCAN", "program": "our DFT code", "energy_above_hull_meV_per_atom": 20, "magnetic_order": "none"}, "notes_on_the_results": {"notes": ["The perfect crystal gains by a distortion that a defect or a carrier set off in another calculation, so it is probably unstable at 0 K, and these numbers are for the undistorted form.", "The band edges are HSE06's, by our DFT code, 5.9 eV apart. Aligned by the mean electrostatic potential, HSE06's valence-band top lies 0.80 eV below r²SCAN's, and its conduction-band bottom 0.44 eV above r²SCAN's, whose gap is 4.64 eV with the supercell's settings. Unless it is said below, a deep level stays put while those edges move, so its depth changes by that edge's shift.", "The defect's levels aren't settled, since at a charge of +3 and +1 the whole cell rearranged. Started from the same rearrangement, the perfect supercell gains nothing that matters in PBEsol, so the rearrangement is the defect's own, and reaches too far for this cell.", "The study goes on without counting those runs of the defect, so none of the numbers below is settled. That leaves no calculated state at a charge of +3, though one there may be stable. It may lie far lower, so any formation energy below may be far too high, and any charge beyond those that were calculated is a guess. As the Fermi level rises through the gap, the defect's charge goes from +1 to −1. (+1/−1) lies 2.62 eV above the valence-band top and 3.27 eV below the conduction-band bottom. It takes more than one electron at once (negative U), and there the charge 0 lies 0.56 eV higher with its hole self-trapped (and its self-interaction taken out). A missing state could only deepen the acceptor level.", "At a charge of −1, it has 4 H at 1.08 Å, where N had 4 H at 1.03 Å, and lies 0.5 Å off the site, and 2 H atoms have moved 1.2 to 1.3 Å off their sites. At a charge of +1, it has 3 H at 1.09 Å, where N had 4 H at 1.03 Å (of which 1 H is now 2.04 Å away), and lies 1.1 Å off the site, and one H atom has moved 1.8 Å away from the defect's site.", "Formation energy, not settled: 3.18 eV with the Fermi level in mid-gap (0.89 eV at the valence-band top and 0.23 eV at the conduction-band bottom), with chemical potentials, counted from the elements at 0 K, of −0.53 eV for C and 0.00 eV for N, in equilibrium with solid As₂O₃ from the Materials Project, solid H₂O from the Materials Project, solid Sc(OH)₃ from the Materials Project, solid ScAsO₄·H₂O (structure by analogy) and solid NH₄HCO₃ from the Materials Project. By these energies the crystal can't form from H₂, N₂ and O₂ at 1000 K and 1 bar (−0.71 eV for H, −1.03 eV for N and −1.10 eV for O), so, of the growths that its competing phases allow, the one that needs the least of those gases is taken, whether or not it is the best. These energies put the crystal 19 meV per atom above its competing phases of other formulas, which is within the functional's error, so it is taken as level with them, which narrows the chemical potentials' range or fixes them.", "At a charge of +3, +1 and −1 at least one starting structure didn't settle, or rearranged the whole cell, and is left out.", "These further numbers aren't settled. States at a charge of +3 and +1 aren't counted, since the whole cell rearranged. If they are counted, then by r²SCAN's own states, at +3, +1, 0 and −1, without the trapped one, (+3/+1) lies 0.07 eV above the valence-band top, and (+1/−1) lies 2.77 eV above the valence-band top. The distortion that traps the hole costs 2.93 eV, so that its light would peak at 0.90 eV.", "The remaining notes are on the crystal's structure and ground state.", "Learned potentials relaxed some other structures of this formula and put them higher, and DFT didn't calculate them, so one may still be lower."]}, "run_times": {"this_property": ["Our DFT code, r²SCAN single point, 2 runs (60 atoms): 6 s (16 k-points) and 25 s (60 k-points) on 16 vCPUs.", "Our DFT code, HSE06 single point (60 atoms, 8 k-points): 3.4 min on 32 vCPUs (Intel Xeon).", "Our DFT code, r²SCAN single point with band energies (60 atoms, 36 k-points, bands at 4 k-points): 23 s on 16 vCPUs (Intel Xeon).", "Our DFT code, r²SCAN DFPT Γ-point phonons, permittivity and Born charges with their ground state (60 atoms, 16 k-points, further k-points of its own for the field's response): 6.0 min on 16 vCPUs (Intel Xeon).", "pydefect, finite-size charge corrections, 38 runs: 2 to 8 s each on 4 vCPUs, summing to 1.9 min.", "Its runs, timed or not, include those on the perfect crystal, and any on an element, but not those behind its hull of competing phases."]}}